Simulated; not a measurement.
{"formula": "HfZnGaAl", "space_group": "Pmmm", "property": "phonon-limited electrical resistivity", "method": {"name": "Harmonic phonons and their coupling to the electrons by linear response in r²SCAN, without spin–orbit coupling, and then the Boltzmann equation, whose result our own script scales to the converged plasma energy", "program": "dft", "known_error": "In our tests it gave 0.35 to 1.6 times the measured resistivities of 37 compounds, and typically 0.85 times."}, "notes": ["Ga and Al are ordered here on sites with like surroundings, over which a real sample may mix them at random. The resistivity is the ordered model's. Scattering by disorder is left out, and can far outweigh the phonons', so the disordered alloy's may be many times higher.", "The mesh of phonons stands for a supercell 12 Å wide. The electrons' smearing of 0.4 eV, with which the phonons were calculated, can hide a weak charge-density wave. For the sums over the Fermi surface, the phonons and their coupling were interpolated onto a much denser mesh.", "The resistivity that is given without an axis is the inverse of the conductivity's mean over directions, the mean free path is a mean too, and the plasma energy a root mean square.", "In our tests on 20 superconductors, λ in r²SCAN was typically 1.5 times the value inferred from experiment."], "caution": "Some of these results are doubtful; see the notes after them.", "structure": {"cell": {"a": 3.989, "b": 4.009, "c": 4.05}, "sites": [["Hf", "1a", 0, 0, 0], ["Zn", "1g", 0, 0.5, 0.5], ["Ga", "1f", 0.5, 0.5, 0], ["Al", "1d", 0.5, 0, 0.5]], "relaxed_in": "r²SCAN", "starting_structure": "a calculated one from the Alexandria database"}, "values": {"resistivity_300K_microohm_cm": 7.1, "resistivity_by_axis_300K_microohm_cm": {"a": 6.6, "b": 7.5, "c": 7.1}, "resistivity_rise_300K_percent_per_K": 0.37, "resistivity_77K_microohm_cm": 1.0, "resistivity_of_8nm_wire_along_best_of_three_axes_300K_microohm_cm": 26, "current_weighted_mean_free_path_300K_nm": 21, "drude_lifetime_300K_fs": 19, "electronic_thermal_conductivity_by_wiedemann_franz_300K_W_per_m_K": 100, "plasma_energy_eV": 6.0, "plasma_energy_by_axis_eV": {"a": 6.2, "b": 5.9, "c": 5.9}, "root_mean_square_fermi_speed_1e6_m_per_s": 1.01, "states_of_both_spins_at_fermi_level_per_eV_per_atom": 0.22, "electron_phonon_coupling_lambda": 0.21, "transport_electron_phonon_coupling": 0.23, "phonon_energy_below_which_half_of_the_transport_coupling_lies_meV": 17, "phonon_energy_below_which_half_of_the_resistivity_at_77K_lies_meV": 15}, "ground_state": {"method": "r²SCAN", "program": "dft", "energy_above_hull_meV_per_atom": 2, "magnetic_order": "none"}, "notes_on_the_results": {"notes": ["In μΩ cm, the resistivity is 1207 times the transport coupling, λ_tr, over the square of the plasma energy in eV, times 0.94 for how fully 300 K excites the phonons, and times 0.96 for the rest: the current favours the states that scatter least, and the bands change within kT of the Fermi level. The rise with temperature and the value at 77 K are by Ziman's formula, which at 77 K lay 10 to 80% above the full Boltzmann equation in our tests.", "The wire is a square one along a, the best of three directions at right angles, whose walls scatter every electron diffusely. Wires in other directions may differ: in our two tests on cubic metals, they gave up to 7% more in NiAl, and about twice as much in ReO₃.", "The mean free path isn't scaled to the converged plasma energy, and its convergence with the mesh for the Fermi surface wasn't checked. With an eighth of the points on the mesh for the Fermi surface, the resistivity comes out within 1%, and the wire's differs by under 1%. The full mesh's density of states is within 3% of the converged one. The phonons' own mesh wasn't refined. The phonons were calculated directly at none of the wavevectors that would double the primitive cell, so an instability there could be missed."]}, "run_times": {"this_property": ["r²SCAN single point (4 atoms, 128 k-points): 3 s on 4 vCPUs (Intel Xeon).", "r²SCAN relaxation (4 atoms, 588 k-points, 4 steps): 9 s on 4 vCPUs (Intel Xeon).", "r²SCAN relaxation (4 atoms, 3,168 k-points, 4 steps): 14 s on 16 vCPUs (Intel Xeon).", "r²SCAN DFPT electron–phonon coupling with its ground state, Boltzmann resistivity and Eliashberg equations (4 atoms, 9×9×9 k-mesh, 3×3×3 q-mesh, 20×20×20 fine k- and q-mesh): 5.4 min on 60 vCPUs (Intel Xeon).", "Together these used 5.5 vCPU-hours."]}}